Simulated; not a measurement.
{"title": "Co-reactant's ligand exchange, on α-cristobalite SiO₂(101) with 4.9 single silanols per nm²: first HfCl₄ binds at O–H and loses Cl as HCl; and in this step H₂S replaces the grafted group's Cl with SH, releasing HCl", "sort": "co-reactant's ligand exchange", "process": "Steps of this sort occur in a co-reactant's half-cycle of atomic layer deposition. These molecules and this surface are one of many combinations that were calculated for comparison, and need not be a working process.", "equation": "O–HfCl₃* + H₂S → O–HfCl₂(SH)* + HCl", "notation": "A star marks what is bound to the surface. The atoms before a grafted atom count the surface's hydrogens that its ligands have taken, and it may be bonded to more.", "surface": "α-cristobalite SiO₂(101) with 4.9 single silanols per nm², carrying the product of O–H* + HfCl₄ → O–HfCl₃* + HCl. Its Hf atom is bonded to one O and one OH of the face's own", "molecules": ["HfCl₄, hafnium tetrachloride", "H₂S, hydrogen sulfide", "HCl, hydrogen chloride"], "series": [{"series": "on α-cristobalite SiO₂(101) with 4.9 single silanols per nm²: first MCl₄ binds at O–H and loses Cl as HCl; and in this step H₂S replaces the grafted group's Cl with SH, releasing HCl", "what_changes": "the central atom M", "here": "Hf"}, {"series": "on α-cristobalite SiO₂(101) with 4.9 single silanols per nm²: first HfL₄ binds at O–H and loses L as HL; and in this step H₂S replaces the grafted group's L with SH, releasing HL", "what_changes": "the ligand L", "here": "Cl"}, {"series": "on α-cristobalite SiO₂(101) with 4.9 single silanols per nm²: first HfCl₄ binds at O–H and loses Cl as HCl; and in this step HY replaces the grafted group's Cl with Y, releasing HCl", "what_changes": "the molecule HY", "here": "H₂S"}], "method": {"slab": "The slab was cut from the bulk crystal, with two sheets of tetrahedra. Its lowest layers are held at the bulk's places, and their cut bonds are capped with H. Its top was annealed with the learned potential PET-MAD-S 1.6, and r²SCAN+rVV10 then chose among several forms. The cell has r²SCAN+rVV10's own lattice constants. For this record DFT relaxed all but the 40 held atoms of the slab's 115 (HfSi₃₂H₁₅O₆₄Cl₃), in a periodic cell of 12.86 by 12.86 Å at 99° (1.63 nm²) that is 25 Å high.", "dft": "Plane-wave PAW DFT in our DFT code, with a cutoff of 540 eV (around which the plane waves fade out), the Γ point alone, Gaussian smearing of 0.01 eV and a dipole correction. Each gas is one molecule in a box, at the same cutoff. Structures were converged on r²SCAN+rVV10's own forces, to 0.03 eV/Å unless a doubt says otherwise, by our optimiser, in which a learned potential only chooses the next point. Each energy is then a single point with a search for lower electronic states, magnetic ones included. The values in HSE06-D3(BJ), rev-vdW-DF2, RPBE and ωB97M-V are such single points on r²SCAN+rVV10's structures, and not those methods' own minima or saddles. RPBE has no dispersion term, so can put a state that dispersion binds, as it does a large adsorbed molecule, far too high.", "search": "Paths were searched with the potential PET-MAD (PET-MAD-S 1.6, learned from r²SCAN without spin), with D3(BJ) added. From 8 choices of reacting atoms it relaxed 198 poses with the bonds half made, tried to climb from 28 of them to saddles, and drove the bonds from 20 other starts, and found 28 paths, repeats included. The choices were of these sorts: at the grafted Hf, with the molecule's hydrogen going straight to the Cl; at the grafted Hf, with the molecule's proton passed on by an OH bonded to one Si; at the grafted Hf, with the molecule's proton passed on by an OH bonded to one Hf and one Si. A second learned potential made 154 further searches for saddles and relaxed 200 poses of the adsorbed gas. 8 of the lowest paths were then tried in DFT. The record gives one that runs downhill from the gas if there is one, and otherwise the lowest, preferring those without side reactions. Each saddle has a negative curvature in DFT, and was followed down on both sides. A lower path, or another reaction altogether, may exist. Any barrier between the gas and the path's start wasn't searched for in DFT.", "zero_point_terms": "They are harmonic, from the vibrations of 13 atoms at and around the reacting bonds, with all the others held. Each is for r²SCAN+rVV10's own states, and needn't suit a method whose value is between others.", "warnings": "The optimiser's points go through the program's interface for dynamics, which can warn of a trajectory's energy whenever the search jumps to an unrelated structure. A real change of electronic state at a given structure shows against its single point, and is then listed as a doubt."}, "known_errors": ["This sort of step missed our check against measurements. Against 4 measured apparent activation energies, of silanes with silica's OH and of water with Al–CH₃, with zero-point terms added, r²SCAN+rVV10 was off by 0.27 eV on average (31% of their mean size), and too low in 2. On the same structures the error was 0.26 eV (30%) in HSE06-D3(BJ), 0.28 eV (33%) in rev-vdW-DF2, 0.48 eV (56%) in RPBE. Of 5 differences over 0.3 eV between those cases, r²SCAN+rVV10 had the right sign in 3, and was off by 0.45 eV (55%) on average. One reference was measured in supercritical CO₂, and one is our slope through two measured rates. No barrier of a metal precursor, or on a nitride, was checked. As a rough test of energies, one molecule's ligand exchanges in r²SCAN+rVV10 released this share of a whole cycle's measured heat, which includes the film's condensation: 72% for Al₂O₃.", "In 97 random steps of this kind, searched with one potential, a second search with twice the tries found a path more than 0.1 eV lower, or one with no barrier, in 16, where barriers averaged 0.9 eV. Three slower ones hadn't ended, and neither search can find a mechanism that wasn't among its routes.", "On our structures, mostly of non-metals, VASP's single points repeated 133 of r²SCAN+rVV10's barriers to 0.008 eV on average (1% of their mean size), and 159 reaction energies to 0.012 eV (1%). A finer k-mesh moved such values by under 0.01 eV on average (under 1%), and by 0.17 eV at most.", "Energies are electronic ones, extrapolated to no smearing, with no zero-point, thermal or entropy terms and no spin–orbit coupling. They hold for this slab and coverage, and the slab's size wasn't varied for this case."], "doubts": ["Some of these results are doubtful; see the notes after them."], "reacting_bonds": {"site_and_mechanism": "at the grafted Hf, with the molecule's proton passed on by an OH bonded to one Si", "bonds_to_form": ["Hf112–S116", "H117–O105", "H109–Cl115"], "bonds_to_break": ["S116–H117", "O105–H109"], "bonds_free_to_break_or_stay": ["Hf112–Cl115"]}, "outcome": "One saddle was found on the path. The path's largest rise is from the adsorbed complex to the products apart.", "values": [{"quantity": "barrier, for a part of the step", "definition": "The energy of the saddle less that of the adsorbed complex. The path itself starts 0.43 eV above the latter, and no barrier between those two was calculated.", "eV": {"r²SCAN+rVV10": 0.98, "HSE06-D3(BJ)": 0.96, "rev-vdW-DF2": 0.99, "RPBE": 1.1, "ωB97M-V": 1.1}, "agreement": "The slab's 4 methods with dispersion span 0.14 eV, or 14% of r²SCAN+rVV10's value.", "zero_point_term_to_add_eV": {"r²SCAN+rVV10": -0.05}}, {"quantity": "saddle's energy from the gas, for a part of the step", "definition": "The energy of the saddle less that of the reactants apart. It's negative where the saddle lies below the gas's level.", "eV": {"r²SCAN+rVV10": 0.43, "HSE06-D3(BJ)": 0.43, "rev-vdW-DF2": 0.52, "RPBE": 1.07, "ωB97M-V": 0.56}, "agreement": "The slab's 4 methods with dispersion agree on the sign, and span 0.13 eV, or 30% of r²SCAN+rVV10's value. RPBE, without dispersion, has the same sign as r²SCAN+rVV10.", "zero_point_term_to_add_eV": {"r²SCAN+rVV10": 0.04}}, {"quantity": "reverse barrier, for a part of the step", "definition": "The energy of the saddle less that of the path's end.", "eV": {"r²SCAN+rVV10": 0.04, "HSE06-D3(BJ)": 0.05, "rev-vdW-DF2": 0.08, "RPBE": 0.2, "ωB97M-V": 0.05}, "agreement": "The slab's 4 methods with dispersion span 0.04 eV.", "zero_point_term_to_add_eV": {"r²SCAN+rVV10": 0.02}}, {"quantity": "largest rise", "definition": "Each method's own largest rise from one state to a later one, between the reactants and the products, among the states that it calculated. In r²SCAN+rVV10 it's from the adsorbed complex to the products apart.", "eV": {"r²SCAN+rVV10": 1.22, "HSE06-D3(BJ)": 1.12, "rev-vdW-DF2": 1.11, "RPBE": 1.1, "ωB97M-V": 1.23}, "agreement": "The slab's 4 methods with dispersion span 0.12 eV, or 10% of r²SCAN+rVV10's value.", "zero_point_term_to_add_eV": {"r²SCAN+rVV10": -0.1}}, {"quantity": "adsorption energy", "definition": "The energy of the adsorbed complex less that of the reactants apart. It's negative where the gas binds, before it reacts. Only places near the reacting sites were searched.", "eV": {"r²SCAN+rVV10": -0.55, "HSE06-D3(BJ)": -0.53, "rev-vdW-DF2": -0.47, "RPBE": -0.03, "ωB97M-V": -0.54}, "agreement": "The slab's 4 methods with dispersion agree on the sign, and span 0.08 eV, or 15% of r²SCAN+rVV10's value.", "zero_point_term_to_add_eV": {"r²SCAN+rVV10": 0.09}}, {"quantity": "reaction energy", "definition": "The energy of the products apart less that of the reactants apart. It's negative where the step releases energy. The surface after was relaxed from this path's end, and may not be in its lowest form.", "eV": {"r²SCAN+rVV10": 0.67, "HSE06-D3(BJ)": 0.59, "rev-vdW-DF2": 0.64, "RPBE": 0.58, "ωB97M-V": 0.69}, "agreement": "The slab's 4 methods with dispersion agree on the sign, and span 0.10 eV, or 15% of r²SCAN+rVV10's value. RPBE, without dispersion, has the same sign as r²SCAN+rVV10.", "zero_point_term_to_add_eV": {"r²SCAN+rVV10": -0.01}}, {"quantity": "reaction energy to the lowest product found", "definition": "The same equation's energy, to the lowest product of a separate search over sites and conformers, which a learned potential proposed and DFT relaxed. No path to that product was calculated. This case's series take this value. Its route or site, before it relaxed: at the grafted Hf, with the molecule's hydrogen going straight to the Cl. In it Hf112 is bonded to O98, Cl113, O104, Cl114 and S116; S116 is bonded to H118 and Hf112.", "eV": {"r²SCAN+rVV10": 0.61, "HSE06-D3(BJ)": 0.56, "rev-vdW-DF2": 0.57, "RPBE": 0.6, "ωB97M-V": 0.63}, "agreement": "The slab's 4 methods with dispersion agree on the sign, and span 0.07 eV, or 11% of r²SCAN+rVV10's value. RPBE, without dispersion, has the same sign as r²SCAN+rVV10."}, {"quantity": "reaction energy before anything leaves", "definition": "The energy of the path's end less that of the reactants apart.", "eV": {"r²SCAN+rVV10": 0.39, "HSE06-D3(BJ)": 0.38, "rev-vdW-DF2": 0.44, "RPBE": 0.87, "ωB97M-V": 0.51}, "agreement": "The slab's 4 methods with dispersion agree on the sign, and span 0.13 eV, or 33% of r²SCAN+rVV10's value. RPBE, without dispersion, has the same sign as r²SCAN+rVV10.", "zero_point_term_to_add_eV": {"r²SCAN+rVV10": 0.02}}, {"quantity": "desorption energy of what leaves", "definition": "The energy of the products apart less that of the path's end. It includes the surface's relaxation afterwards, and no barrier to it was searched for.", "eV": {"r²SCAN+rVV10": 0.29, "HSE06-D3(BJ)": 0.21, "rev-vdW-DF2": 0.2, "RPBE": -0.3, "ωB97M-V": 0.18}, "agreement": "The slab's 4 methods with dispersion agree on the sign, and span 0.11 eV, or 38% of r²SCAN+rVV10's value. RPBE, without dispersion, has the opposite sign to r²SCAN+rVV10.", "zero_point_term_to_add_eV": {"r²SCAN+rVV10": -0.04}}], "notes": ["Where two minima follow each other on the path, the saddle between them wasn't located. They can differ in conformation or in bonding.", "No rate is given, since the barrier or the vibrations that were calculated don't support one."], "states": {"about": "All of these are r²SCAN+rVV10's, unless a key names another method. An atom's number is its place in the cell, and a bonded neighbour is any atom within about 1.3 times the sum of the covalent radii, which at a saddle can be a mere contact. Energies count from the surface before the step, with any arriving gas far away. An imaginary wavenumber is from DFT's curvature along a direction that the optimiser's model gave, so its size is a lower limit. Stiff vibrations are the harmonic ones above 1300 cm⁻¹, of the atoms around the reacting bonds alone. A slab's gap and edges are those of the whole thin slab at its k-points, surface states and underside included, so they aren't the material's own. Where a molecule has no bound empty level, its LUMO is a state of its box. The dipole is the whole cell's, and is positive where its positive end is on top.", "in_order": [{"state": "the surface before the step", "is": "a minimum", "lengths_Å": {"H109–Cl115": 2.26, "O105–H109": 0.97, "Hf112–Cl115": 2.38}, "stiff_vibrations_per_cm": [3568, 3667], "bonded_neighbours_Å": {"O105": "H109 0.97, Si82 1.62", "H109": "O105 0.97", "Hf112": "O98 1.92, O104 2.35, Cl113 2.33, Cl114 2.36, Cl115 2.38", "Cl115": "Hf112 2.38"}, "bader_charges_e": {"O105": -1.47, "H109": 0.62, "Hf112": 2.55, "Cl115": -0.65}, "gap_eV": {"r²SCAN+rVV10": 5.37, "HSE06-D3(BJ)": 6.35}, "band_edges_from_the_vacuum_eV": {"r²SCAN+rVV10": {"highest_filled": -8.23, "lowest_empty": -2.86}, "HSE06-D3(BJ)": {"highest_filled": -8.85, "lowest_empty": -2.5}}, "dipole_e_Å": -0.46}, {"state": "the arriving gas", "is": "a molecule of H₂S", "lengths_Å": {"S116–H117": 1.34}, "stiff_vibrations_per_cm": [2703, 2716], "bonded_neighbours_Å": {"S116": "H118 1.34, H117 1.34", "H117": "S116 1.34"}, "bader_charges_e": {"S116": 0.05, "H117": -0.03}, "homo_lumo_gap_eV": {"r²SCAN+rVV10": 6.17, "HSE06-D3(BJ)": 6.44}}, {"state": "the adsorbed complex", "is": "a minimum off the path, the lowest that was found with the gas whole, which may lie at another site", "energy_eV": -0.55, "lengths_Å": {"S116–H117": 1.34, "S116–Hf112": 2.86, "S116–Cl114": 3.28}, "stiff_vibrations_per_cm": [2689, 2704, 3469, 3631], "bonded_neighbours_Å": {"Hf112": "O98 1.93, O104 2.33, Cl113 2.34, Cl114 2.42, Cl115 2.43, S116 2.86", "Cl114": "Hf112 2.42", "S116": "H118 1.34, H117 1.34, Hf112 2.86", "H117": "S116 1.34"}, "bader_charges_e": {"Hf112": 2.55, "Cl114": -0.67, "S116": 0.02, "H117": 0.03, "sum over the atoms from the gas": 0.08}, "gap_eV": {"r²SCAN+rVV10": 5.24, "HSE06-D3(BJ)": 6.2}, "dipole_e_Å": 0.12}, {"state": "the path's start", "is": "a minimum", "energy_eV": -0.12, "lengths_Å": {"Hf112–S116": 2.73, "H117–O105": 1.96, "H109–Cl115": 2.12, "S116–H117": 1.36, "O105–H109": 0.98, "Hf112–Cl115": 2.43}}, {"state": "the saddle", "is": "a saddle", "energy_eV": 0.43, "lengths_Å": {"Hf112–S116": 2.49, "H117–O105": 0.99, "H109–Cl115": 1.6, "S116–H117": 2.4, "O105–H109": 1.15, "Hf112–Cl115": 2.63}, "angles_deg": {"H117–S116–Hf112": 91, "Cl115–Hf112–S116": 87, "S116–H117–O105": 141, "H109–O105–H117": 103, "O105–H109–Cl115": 172, "Hf112–Cl115–H109": 95}, "imaginary_wavenumber_per_cm": 42, "stiff_vibrations_per_cm": [1359, 1487, 2676, 3334, 3767], "bonded_neighbours_Å": {"O105": "H117 0.99, H109 1.15, Si82 1.69", "H109": "O105 1.15, Cl115 1.60", "Hf112": "O98 1.99, O104 2.34, Cl114 2.40, Cl113 2.42, Cl115 2.63, S116 2.49", "Cl115": "H109 1.60, Hf112 2.63", "S116": "H118 1.35, Hf112 2.49", "H117": "O105 0.99"}, "bader_charges_e": {"O105": -1.4, "H109": 0.58, "Hf112": 2.54, "Cl115": -0.63, "S116": -0.57, "H117": 0.65}, "gap_eV": {"r²SCAN+rVV10": 4.51, "HSE06-D3(BJ)": 5.37}, "dipole_e_Å": -0.61}, {"state": "intermediate 1", "is": "a minimum", "energy_eV": 0.37, "lengths_Å": {"Hf112–S116": 2.43, "H117–O105": 0.98, "H109–Cl115": 1.61, "S116–H117": 4.11, "O105–H109": 1.14, "Hf112–Cl115": 2.59}}, {"state": "the path's end", "is": "a minimum", "energy_eV": 0.39, "lengths_Å": {"Hf112–S116": 2.43, "H117–O105": 0.97, "H109–Cl115": 1.43, "S116–H117": 3.85, "O105–H109": 1.35, "Hf112–Cl115": 2.69}, "stiff_vibrations_per_cm": [1392, 2673, 3697, 3698], "bonded_neighbours_Å": {"O105": "H117 0.97, Si82 1.67", "H109": "Cl115 1.43", "Hf112": "O98 1.97, O104 2.41, Cl113 2.40, Cl114 2.43, Cl115 2.69, S116 2.43", "Cl115": "H109 1.43, Hf112 2.69", "S116": "H118 1.35, Hf112 2.43", "H117": "O105 0.97"}, "bader_charges_e": {"O105": -1.4, "H109": 0.51, "Hf112": 2.51, "Cl115": -0.55, "S116": -0.54, "H117": 0.65}, "gap_eV": {"r²SCAN+rVV10": 4.32, "HSE06-D3(BJ)": 5.17}, "dipole_e_Å": -0.48}, {"state": "the surface after the step", "is": "a minimum", "lengths_Å": {"Hf112–S116": 2.46, "H117–O105": 0.97, "S116–H117": 3.37}, "stiff_vibrations_per_cm": [2690, 3700, 3765], "bonded_neighbours_Å": {"O105": "H117 0.97, Si82 1.68, Hf112 2.38", "Hf112": "O98 1.91, O105 2.38, Cl113 2.32, Cl114 2.40, S116 2.46", "S116": "H118 1.34, Hf112 2.46", "H117": "O105 0.97"}, "bader_charges_e": {"O105": -1.44, "Hf112": 2.5, "S116": -0.56, "H117": 0.63}, "gap_eV": {"r²SCAN+rVV10": 4.45, "HSE06-D3(BJ)": 5.33}, "band_edges_from_the_vacuum_eV": {"r²SCAN+rVV10": {"highest_filled": -7.44, "lowest_empty": -2.99}, "HSE06-D3(BJ)": {"highest_filled": -7.97, "lowest_empty": -2.64}}, "dipole_e_Å": -0.21, "other_bonds_since_the_reactants": "O105–Hf112 formed, and O104–Hf112 parted"}, {"state": "the leaving gas", "is": "a molecule of HCl", "lengths_Å": {"H109–Cl115": 1.28}, "stiff_vibrations_per_cm": [2970], "bonded_neighbours_Å": {"H109": "Cl115 1.28", "Cl115": "H109 1.28"}, "bader_charges_e": {"H109": 0.29, "Cl115": -0.29}, "homo_lumo_gap_eV": {"r²SCAN+rVV10": 7.77, "HSE06-D3(BJ)": 8.29}}]}, "structures": {"about": "Positions in Å of the reacting groups and the atoms that hold them, with the vacuum along +z. The slab is periodic in its plane, so two bonded atoms may be printed a cell apart. The minima and saddles are r²SCAN+rVV10's.", "the path's start": "Si82 3.39 2.80 12.80; O98 3.69 -1.41 13.81; O104 6.72 -1.40 14.11; O105 3.17 2.21 14.29; H109 4.00 2.01 14.76; Hf112 4.84 -1.23 15.41; Cl113 5.04 -3.65 15.53; Cl114 4.95 -1.32 17.80; Cl115 5.74 1.02 15.46; S116 2.35 -0.33 16.09; H117 2.32 0.68 15.17; H118 2.63 0.49 17.11", "the saddle": "Si82 3.39 2.78 12.71; O98 3.80 -1.29 13.66; O104 6.73 -1.17 14.17; O105 3.26 2.21 14.29; H109 4.26 1.92 14.78; Hf112 4.75 -1.18 15.41; Cl113 4.65 -3.60 15.46; Cl114 6.12 -1.31 17.37; Cl115 5.59 1.31 15.42; S116 2.54 -0.31 16.18; H117 2.65 1.50 14.61; H118 2.94 0.25 17.34", "the path's end": "Si82 3.37 2.87 12.70; O98 3.77 -1.38 13.78; O104 6.73 -1.11 14.16; O105 3.09 2.22 14.21; H109 4.10 1.68 14.93; Hf112 4.76 -1.48 15.49; Cl113 4.80 -3.87 15.40; Cl114 6.56 -1.46 17.11; Cl115 5.24 1.17 15.62; S116 2.75 -1.09 16.80; H117 2.21 1.85 14.37; H118 3.43 -0.78 17.92"}, "notes_on_the_results": {"doubts": ["O105–H109 parted between intermediate 1 and the path's end, where no saddle was located, so the saddles given are those of other parts of the step.", "The path's start lies 0.43 eV above the adsorbed complex. No path up to it was converged, so a higher saddle may lie there. Or a much easier way may start from that complex.", "Another proposed path, which might be lower, came to nothing in DFT. It reacted in another way first.", "At the saddle none of the step's own bonds is clearly forming or breaking: each is either well beyond a bond's length or little changed by the unstable mode, in which H108 moves most. So it's either a very loose saddle or that of another motion on the way, such as a group's turning. Values that rest on it are this path's, and a better path may lie lower."]}, "run_times": ["search for the lowest product with the learned potential PET-MAD and D3(BJ), 2 runs (117 to 118 atoms): 215 to 749 s each on 16 vCPUs (AMD EPYC).", "first guesses at the step's saddles with the learned potential PET-MAD and D3(BJ), 2 runs (117 to 118 atoms): 359 to 431 s each on 16 vCPUs (AMD EPYC).", "relaxations with a learned potential, and not DFT, 3 runs (115 to 118 atoms): 24 to 55 s each on one shared H100.", "checks of the proposed structures with the learned potential PET-MAD and D3(BJ), 3 runs (117 to 118 atoms): 26 to 650 s each on 8 vCPUs (AMD EPYC, Intel Xeon).", "r²SCAN+rVV10 relaxation in our DFT code, with the learned potential PET-MAD choosing the steps, 15 runs (112 to 118 atoms): 25 to 242 s each on 16 vCPUs (AMD EPYC, Intel Xeon).", "r²SCAN+rVV10 single point in our DFT code, with a search for lower electronic states, 19 runs (112 to 118 atoms): 40 to 164 s each on 16 vCPUs (AMD EPYC, Intel Xeon).", "r²SCAN+rVV10 relaxation of a molecule in our DFT code, with the learned potential PET-MAD choosing the steps, 3 runs (2 to 5 atoms): 14 to 21 s each on 8 vCPUs (AMD EPYC, Intel Xeon).", "r²SCAN+rVV10 single point of a molecule in our DFT code, with a search for lower electronic states, 3 runs (2 to 5 atoms): 20 to 31 s each on 8 vCPUs (AMD EPYC, Intel Xeon).", "search for the step's paths with the learned potential PET-MAD and D3(BJ) (118 atoms): 7,361 s on 16 vCPUs (AMD EPYC).", "searches for saddles and their ends with a learned potential, and not DFT, 3 runs (118 atoms): 17 to 340 s each on one shared H100.", "turning groups about their bonds, with no energies: 2 s on 4 vCPUs (Intel Xeon).", "r²SCAN+rVV10 search for saddles and their ends in our DFT code, with the learned potential PET-MAD choosing the steps (118 atoms): 9,112 s on 16 vCPUs (AMD EPYC).", "rev-vdW-DF2 single point in our DFT code, with a search for lower electronic states, 2 runs (115 to 116 atoms): 39 to 59 s each on 16 vCPUs (AMD EPYC, Intel Xeon).", "RPBE single point in our DFT code, with a search for lower electronic states, 2 runs (115 to 116 atoms): 31 to 58 s each on 16 vCPUs (AMD EPYC, Intel Xeon).", "HSE06-D3(BJ) single point in our DFT code, with a search for lower electronic states, 2 runs (115 to 116 atoms): 12 to 14 s each on one H200.", "ωB97M-V single point in our DFT code, with a search for lower electronic states, 2 runs (115 to 116 atoms): 33 to 35 s each on one H200.", "rev-vdW-DF2 single point of a molecule in our DFT code, with a search for lower electronic states, 2 runs (2 to 3 atoms): 12 to 15 s each on 8 vCPUs (AMD EPYC).", "RPBE single point of a molecule in our DFT code, with a search for lower electronic states, 2 runs (2 to 3 atoms): 6 to 9 s each on 8 vCPUs (AMD EPYC).", "HSE06-D3(BJ) single point of a molecule in our DFT code, with a search for lower electronic states, 2 runs (2 to 3 atoms): 11 to 13 s each on 8 vCPUs (AMD EPYC).", "ωB97M-V single point of a molecule in our DFT code, with a search for lower electronic states, 2 runs (2 to 3 atoms): 30 to 37 s each on 8 vCPUs (AMD EPYC).", "rev-vdW-DF2 single points on 4 structures in our DFT code, with a search for lower electronic states (118 atoms): 149 s on 16 vCPUs (AMD EPYC).", "RPBE single points on 4 structures in our DFT code, with a search for lower electronic states (118 atoms): 113 s on 16 vCPUs (AMD EPYC).", "HSE06-D3(BJ) single points on 4 structures in our DFT code, with a search for lower electronic states (118 atoms): 51 s on one H200.", "ωB97M-V single points on 4 structures in our DFT code, with a search for lower electronic states (118 atoms): 141 s on one H200.", "r²SCAN+rVV10 force constants by finite differences in our DFT code, 5 runs (115 to 118 atoms): 492 to 756 s each on 16 vCPUs (AMD EPYC).", "r²SCAN+rVV10 force constants by finite differences in our DFT code, 2 runs (2 to 3 atoms): 31 s each on 8 vCPUs (AMD EPYC)."]}